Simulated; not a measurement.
{"formula": "RbPSe6", "space_group": "Pca2_1", "property": "spin–orbit splittings at the band edges", "method": {"name": "r²SCAN with spin–orbit coupling", "program": "dft", "known_error": "In our tests on 11 semiconductors with no atom heavier than tellurium, r²SCAN's split-off energies were typically 5% under the measured ones (in Carrier and Wei, arXiv:cond-mat/0403409), while its gaps are usually too narrow, and its spin splittings have had only one test against measurement (Sakano et al., arXiv:1205.3005)."}, "notes": ["The bands, and so the gap, were made self-consistent with spin–orbit coupling, with no atom moved.", "Coordinates of k are in the reciprocal axes of the conventional cell.", "The remaining notes are on the crystal's structure and ground state.", "The gap in r²SCAN+rVV10 is typically 20 to 30% too narrow, by our tests."], "structure": {"cell": {"a": 11.792, "b": 6.852, "c": 11.414}, "sites": [["Rb", "4a", 0.1317, 0.185, 0], ["P", "4a", 0.1659, 0.7714, 0.3091], ["Se", "4a", 0.0833, 0.6735, 0.1348], ["Se", "4a", 0.1051, 0.2559, 0.6889], ["Se", "4a", 0.1246, 0.0749, 0.3384], ["Se", "4a", 0.1297, 0.9327, 0.6098], ["Se", "4a", 0.1354, 0.5629, 0.4477], ["Se", "4a", 0.1456, 0.7352, 0.7798]], "relaxed_in": "r²SCAN+rVV10", "starting_structure": "a measured one from the Crystallography Open Database"}, "values": {"r²SCAN_gap_without_the_coupling_eV": 2.12, "r²SCAN_gap_with_the_coupling_eV": 2.07, "valence_top_at": "near k = (0.5, 0.08, 0.33)", "conduction_bottom_at": "near k = (0.42, 0.12, 0)", "valence_spin_splitting_meV": 18, "conduction_spin_splitting_meV": 16}, "ground_state": {"method": "r²SCAN+rVV10", "program": "dft", "energy_above_hull_meV_per_atom": 0, "magnetic_order": "none"}, "notes_on_the_results": {"notes": ["Without the coupling, neither edge is a threefold level that lies clear of the other bands, so no split-off energy is given.", "Spins at the valence edge: the band's two branches lie 18 meV apart. The edge lies 0.119 Å⁻¹ from the zone-boundary point k = (0.5, 0, 0.5), where time reversal makes them meet, and 28 meV higher than the band there. That is more than the splitting, so the edge has been moved by something else, and no linear coefficient describes it. Close to that point the band's branches part by 2αk, with α of 0.14 eV Å along [0 0 1] and next to nothing across it, which doesn't count as the edge's.", "Spins at the conduction edge: the band's two branches lie 16 meV apart. The edge lies 0.123 Å⁻¹ from the zone-boundary point k = (0.5, 0, 0), where time reversal makes them meet, and 15 meV lower than the band there. Near that point they part by 2αk, with α of 0.05 eV Å along [1 0 0] and next to nothing across it. But the edge lies in a direction in which they part far less, so it has been moved by something else, and no linear coefficient describes it."]}, "run_times": {"this_property": ["r²SCAN single point (32 atoms, 12 k-points): 24 s on 4 vCPUs (AMD EPYC).", "r²SCAN single point (32 atoms, 54 k-points): 36 s on 16 vCPUs (Intel Xeon).", "r²SCAN single point with band energies, 6 runs (32 atoms, 12 k-points): from 19 s (bands at 13 k-points) to 1.7 min (bands at 46 k-points) on 16 vCPUs, summing to 4.0 min.", "r²SCAN+SOC single point with band energies (32 atoms, 12 k-points, with a search for the band edges over many further k-points): 8.0 min on 16 vCPUs (AMD EPYC).", "Together these used 3.4 vCPU-hours."]}}